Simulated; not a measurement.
{"formula": "C7H8MnO7", "space_group": "P3_221", "property": "dielectric response", "method": {"name": "r²SCAN+rVV10 finite displacements for the vibrations and the Born charges, by forces and Berry phases, and HSE06 perturbation theory for the electronic permittivity, at 0 K, in its magnetic order", "program": "dft", "known_error": "In our tests of this method on magnetic insulators in which HSE06 gave a value, most of them with a U, the electronic permittivity was typically 5% from the measured one (12 crystals, whose mean errors reached 10%), and the static one typically 7% (15, many measured at room temperature, whose mean errors reached 21%), but no tested crystal was molecular or hydrogen-bonded."}, "notes": ["Perturbation theory here doesn't take r²SCAN with spin, so the electronic permittivity is HSE06's, on the same structure.", "Any group that turns in the real crystal, and would add to the static permittivity, is held here in one orientation.", "The indices and the reflectance, at normal incidence, hold well below the gap and above the vibrations, and the polarisability is by Clausius and Mossotti's relation. A single permittivity is a mean over directions, and the single index and the reflectance follow from the mean electronic permittivity. The principal indices are listed lowest first, and the birefringence is their spread.", "Tensors have x along a and y in the plane of a and b, and a Born tensor is that of the atom at its site's listed position, with a row for each direction of the field. An element's sites are numbered in the structure's order.", "The listed frequencies are harmonic, at Γ and transverse, with each degenerate set given once. Stability away from Γ wasn't calculated.", "The static permittivity is for a cell that keeps its shape, so it leaves out any part from a piezoelectric strain.", "The remaining notes are on the crystal's structure and ground state.", "Without a U, the gap in r²SCAN+rVV10 of a compound with moments on an open d shell can be several times too narrow.", "r²SCAN+rVV10 can choose the wrong magnetic order, or give one to a crystal that really has none."], "caution": "Some of these results are doubtful; see the notes after them.", "values": {"static_permittivity": 4.74, "electronic_permittivity": 2.54, "ionic_permittivity": 2.2, "refractive_index": 1.59, "principal_refractive_indices": [1.581, 1.581, 1.617], "birefringence": 0.036, "reflectance_below_the_gap": 0.052, "electronic_polarisability_Å3_per_formula_unit": 20.4, "static_permittivity_tensor": [[4.57, 0, 0], [0, 4.57, 0], [0, 0, 5.07]], "electronic_permittivity_tensor": [[2.5, 0, 0], [0, 2.5, 0], [0, 0, 2.62]], "born_charges_e": [{"site": "Mn", "mean": 2.59, "tensor": [[2.22, 0, 0], [0, 3.17, -0.52], [0, -0.25, 2.38]]}, {"site": "H1", "mean": 0.1, "tensor": [[0.16, 0.05, 0.07], [0.07, 0.14, -0.02], [0.07, -0.03, -0.01]]}, {"site": "H2", "mean": 0.83, "tensor": [[0.63, -0.01, -0.61], [0.11, 0.19, -0.12], [-0.71, 0.19, 1.66]]}, {"site": "H3", "mean": 0.62, "tensor": [[0.44, -0.08, 0.11], [-0.22, 0.67, -0.36], [0.31, -0.48, 0.76]]}, {"site": "H4", "mean": 0.35, "tensor": [[0.31, -0.08, 0], [-0.13, 0.41, -0.02], [0.03, -0.12, 0.32]]}, {"site": "C1", "mean": 2.15, "tensor": [[3.29, 0, 0], [0, 0.53, -0.69], [0, -0.91, 2.61]]}, {"site": "C2", "mean": -0.43, "tensor": [[-1.4, 0, 0], [0, -0.09, 0.16], [0, 0.22, 0.19]]}, {"site": "C3", "mean": 0.81, "tensor": [[2.99, 0, 0], [0, -0.02, -0.19], [0, -0.18, -0.55]]}, {"site": "C4", "mean": -0.16, "tensor": [[-0.11, -0.17, 0.11], [-0.25, -0.1, -0.23], [-0.09, 0.16, -0.26]]}, {"site": "C5", "mean": 0.61, "tensor": [[-0.14, 0, 0.39], [0.3, 0.45, -1.46], [-0.06, -0.84, 1.51]]}, {"site": "O1", "mean": -1.87, "tensor": [[-3.68, 0, 0], [0, -0.53, -0.01], [0, -0.06, -1.38]]}, {"site": "O2", "mean": -1.62, "tensor": [[-1.14, 0.53, -0.8], [0.46, -1.74, 0.53], [-0.81, 0.36, -1.99]]}, {"site": "O3", "mean": -1.35, "tensor": [[-0.73, 0.28, 0.17], [0.18, -1.14, 0.87], [0.3, 0.7, -2.17]]}, {"site": "O4", "mean": -0.99, "tensor": [[-0.76, 0.15, 0.19], [0.18, -0.77, 0.24], [0.11, 0.25, -1.44]]}], "infrared_active_frequencies_cm-1": [40, 55, 57, 60, 79, 79, 86, 99, 100, 109, 119, 127, 145, 160, 164, 166, 174, 178, 180, 203, 203, 216, 217, 219, 246, 261, 272, 290, 302, 314, 324, 330, 342, 350, 360, 426, 457, 459, 474, 494, 501, 514, 525, 532, 552, 560, 573, 588, 628, 630, 698, 698, 751, 758, 760, 765, 766, 777, 793, 795, 844, 864, 878, 880, 963, 968, 974, 981, 1088, 1092, 1120, 1232, 1233, 1280, 1339, 1368, 1369, 1392, 1421, 1424, 1438, 1490, 1491, 1519, 1546, 1565, 1613, 1614, 1619, 1639, 1653, 1660, 2850, 2853, 2889, 3155, 3155, 3155, 3351, 3353, 3365, 3804, 3804, 3805], "permittivity_that_each_adds": [0.08, 0.07, 0.05, 0.0, 0.02, 0.17, 0.04, 0.01, 0.03, 0.03, 0.0, 0.01, 0.0, 0.21, 0.0, 0.03, 0.0, 0.16, 0.11, 0.05, 0.01, 0.06, 0.01, 0.04, 0.01, 0.1, 0.0, 0.17, 0.0, 0.01, 0.12, 0.01, 0.07, 0.0, 0.0, 0.0, 0.04, 0.0, 0.0, 0.0, 0.0, 0.0, 0.0, 0.03, 0.01, 0.0, 0.01, 0.0, 0.01, 0.0, 0.0, 0.01, 0.04, 0.0, 0.0, 0.0, 0.01, 0.0, 0.0, 0.01, 0.0, 0.0, 0.0, 0.0, 0.01, 0.0, 0.01, 0.0, 0.02, 0.0, 0.0, 0.0, 0.0, 0.0, 0.01, 0.01, 0.01, 0.09, 0.01, 0.0, 0.0, 0.0, 0.01, 0.04, 0.0, 0.01, 0.0, 0.0, 0.0, 0.0, 0.0, 0.0, 0.06, 0.01, 0.0, 0.0, 0.0, 0.0, 0.01, 0.01, 0.0, 0.0, 0.0, 0.0], "other_optical_frequencies_cm-1": [58, 72, 106, 138, 173, 218, 260, 272, 329, 431, 450, 491, 569, 590, 748, 782, 843, 860, 962, 983, 1120, 1274, 1342, 1387, 1442, 1566, 1611, 1658, 2869, 3156, 3374, 3804], "highest_polar_longitudinal_frequency_cm-1": 3806}, "structure": {"cell": {"a": 9.017, "c": 10.733}, "sites": [["Mn", "3a", 0.0305, 0, "2/3"], ["H", "6c", 0.0734, 0.4736, 0.6394], ["H", "6c", 0.128, 0.7492, 0.5506], ["H", "6c", 0.1835, 0.7967, 0.3609], ["H", "6c", 0.3024, 0.736, 0.4178], ["C", "3b", 0.2587, 0, "1/6"], ["C", "3b", 0.4221, 0, "1/6"], ["C", "3b", 0.7297, 0, "1/6"], ["C", "6c", 0.0411, 0.5185, 0.7233], ["C", "6c", 0.0448, 0.6741, 0.725], ["O", "3b", 0.8765, 0, "1/6"], ["O", "6c", 0.0551, 0.2196, 0.9295], ["O", "6c", 0.088, 0.7837, 0.6274], ["O", "6c", 0.1869, 0.7158, 0.421]], "relaxed_in": "r²SCAN+rVV10", "starting_structure": "a measured one from the Crystallography Open Database"}, "ground_state": {"method": "r²SCAN+rVV10", "program": "dft", "energy_above_hull_meV_per_atom": 163, "magnetic_order": "antiferromagnetic"}, "notes_on_the_results": {"notes": ["Of the 2.20 that the ions add to the mean permittivity, 0.21 comes from the vibration at 160 cm⁻¹ (kinetic energy 71% Mn and 25% O). The lowest vibration that adds 0.1 or more is at 79 cm⁻¹ (75% O and 20% C), and adds 0.17. The polar vibrations' mean frequency, weighted by what each adds and taken over inverse squares, is 138 cm⁻¹. That leaves out those under 55 cm⁻¹, which together add only 0.08.", "The lowest optical vibration's kinetic energy is 52% O and 39% C, and the highest one's 94% H.", "The lowest vibration at Γ, at 40 cm⁻¹, is too near zero to tell whether the crystal would distort.", "A proton lies in a short hydrogen bond, which harmonic vibrations describe poorly.", "For comparison, the crystal was relaxed again and calculated wholly in PBEsol, with a U of 3.9 eV on Mn, without dispersion forces. Its volume there is 2.7% larger. Its gap on the k-mesh is then 2.78 eV. That gives a mean electronic permittivity of 2.70 and a static one of 5.08, with the lowest vibration at 48 cm⁻¹. That relaxation, and any run in PBEsol with phonons or Berry phases, count in this record's times, but not in its values."]}, "run_times": {"this_property": ["r²SCAN+rVV10 finite-difference Γ-point phonons with their ground state (138 atoms, 9 k-points, spin-polarised): 2.7 h on 16 vCPUs (Intel Xeon).", "r²SCAN+rVV10 single point with Berry-phase polarisation, 70 runs (138 atoms, 32 k-points, spin-polarised): 77 s to 13 min each on 16 vCPUs (Intel Xeon), summing to 5.1 h.", "HSE06 single point (138 atoms, 4 k-points, spin-polarised): 3.8 min on 16 vCPUs (Intel Xeon).", "HSE06 DFPT permittivity and Born charges with their ground state (138 atoms, 4 k-points, further k-points of its own for the field's response, spin-polarised): 19 min on 32 vCPUs (Intel Xeon).", "PBEsol+U single point (138 atoms, 9 k-points, spin-polarised): 37 s on 16 vCPUs (Intel Xeon).", "PBEsol+U relaxation, 2 runs (138 atoms, spin-polarised): 68 s (36 k-points, 2 steps) and 1.7 min (9 k-points, 13 steps) on 16 vCPUs (Intel Xeon).", "PBEsol+U single point with band energies, 2 runs (138 atoms, 36 k-points, spin-polarised): 3.2 min (bands at 20 k-points) and 3.8 min (bands at 24 k-points) on 16 vCPUs (Intel Xeon).", "PBEsol+U DFPT Γ-point phonons, permittivity and Born charges with their ground state (138 atoms, 9 k-points, further k-points of its own for the field's response, spin-polarised): 22 min on 16 vCPUs (Intel Xeon).", "Together these used 145 vCPU-hours."]}}